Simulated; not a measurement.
{"formula": "Na(CH4ON2)Cl·H2O", "space_group": "C2", "property": "electric field gradients and quadrupole couplings", "method": {"name": "r²SCAN+rVV10", "program": "dft", "known_error": "In our tests on 74 crystals, 83 quadrupole couplings of various elements lay typically 10% from the measured ones, and within 25% four times in five, though small ones can be far off."}, "notes": ["The gradients are for atoms at rest. Vzz is the tensor's principal value of largest size. A coupling is the size of eQVzz/h, for the isotope's tabulated quadrupole moment Q (Stone, IAEA, INDC(NDS)-0833, 2021). A site's number counts its element's sites in the structure's order.", "Our tests had no ²H, and no ¹⁴N in a molecule. Where water or a CH₃, NH₃ or NH₄ group turns, a measured coupling is an average, and can be far smaller.", "The remaining notes are on the crystal's structure and ground state.", "The gap in r²SCAN+rVV10 is typically 20 to 30% too narrow, by our tests."], "caution": "Some of these results are doubtful; see the notes after them.", "structure": {"cell": {"a": 18.275, "b": 5.074, "c": 6.353, "beta": 109.27}, "sites": [["Na", "4c", 0, 0, 0.2379], ["C", "4c", 0.1622, 0.7943, 0.1704], ["O", "2a", 0, 0.3517, 0], ["O", "2b", 0, 0.6836, 0.5], ["O", "4c", 0.0895, 0.8001, 0.0839], ["N", "4c", 0.1976, 0.6233, 0.3338], ["N", "4c", 0.2073, 0.963, 0.105], ["H", "4c", 0.0433, 0.4763, 0.0413], ["H", "4c", 0.0441, 0.563, 0.5461], ["H", "4c", 0.165, 0.4971, 0.389], ["H", "4c", 0.1823, 0.0683, 0.9642], ["H", "4c", 0.2559, 0.6006, 0.3861], ["H", "4c", 0.2343, 0.4527, 0.8289], ["Cl", "4c", 0.117, 0.2161, 0.6066]], "relaxed_in": "r²SCAN+rVV10", "starting_structure": "a measured one from the Crystallography Open Database"}, "values": {"sites": {"Na": {"Vzz_1e21_V_per_m2": -1.14, "asymmetry": 0.22, "isotope": "23Na", "quadrupole_coupling_size_MHz": 2.86, "highest_NQR_line_MHz": 1.44}, "C": {"Vzz_1e21_V_per_m2": 2.95, "asymmetry": 0.06}, "O1": {"Vzz_1e21_V_per_m2": -13.7, "asymmetry": 0.78, "isotope": "17O", "quadrupole_coupling_size_MHz": 8.45, "highest_NQR_line_MHz": 2.32}, "O2": {"Vzz_1e21_V_per_m2": -13.8, "asymmetry": 0.82, "isotope": "17O", "quadrupole_coupling_size_MHz": 8.54, "highest_NQR_line_MHz": 2.33}, "O3": {"Vzz_1e21_V_per_m2": 12.4, "asymmetry": 0.91, "isotope": "17O", "quadrupole_coupling_size_MHz": 7.7, "highest_NQR_line_MHz": 2.07}, "N1": {"Vzz_1e21_V_per_m2": -8.29, "asymmetry": 0.25, "isotope": "14N", "quadrupole_coupling_size_MHz": 4.1, "highest_NQR_line_MHz": 3.33}, "N2": {"Vzz_1e21_V_per_m2": -8.36, "asymmetry": 0.24, "isotope": "14N", "quadrupole_coupling_size_MHz": 4.13, "highest_NQR_line_MHz": 3.35}, "H1": {"Vzz_1e21_V_per_m2": 3.58, "asymmetry": 0.13, "isotope": "2H", "quadrupole_coupling_size_MHz": 0.247, "highest_NQR_line_MHz": 0.193}, "H2": {"Vzz_1e21_V_per_m2": 3.72, "asymmetry": 0.12, "isotope": "2H", "quadrupole_coupling_size_MHz": 0.257, "highest_NQR_line_MHz": 0.2}, "H3": {"Vzz_1e21_V_per_m2": 3.46, "asymmetry": 0.19, "isotope": "2H", "quadrupole_coupling_size_MHz": 0.239, "highest_NQR_line_MHz": 0.19}, "H4": {"Vzz_1e21_V_per_m2": 3.44, "asymmetry": 0.19, "isotope": "2H", "quadrupole_coupling_size_MHz": 0.238, "highest_NQR_line_MHz": 0.19}, "H5": {"Vzz_1e21_V_per_m2": 3.46, "asymmetry": 0.19, "isotope": "2H", "quadrupole_coupling_size_MHz": 0.239, "highest_NQR_line_MHz": 0.191}, "H6": {"Vzz_1e21_V_per_m2": 3.54, "asymmetry": 0.18, "isotope": "2H", "quadrupole_coupling_size_MHz": 0.245, "highest_NQR_line_MHz": 0.194}, "Cl": {"Vzz_1e21_V_per_m2": 0.68, "asymmetry": 0.82, "Vzz_axis": "at 40° to the line to its nearest atom, an H", "isotope": "35Cl", "quadrupole_coupling_size_MHz": 1.34, "highest_NQR_line_MHz": 0.74}}}, "ground_state": {"method": "r²SCAN+rVV10", "program": "dft", "energy_above_hull_meV_per_atom": 20, "magnetic_order": "none"}, "notes_on_the_results": {"notes": ["By Löwdin's projections, Cl's p orbital along the axis of Vzz holds 1.88 electrons, and the two across it 1.91 each on average. These counts move charge from anions to cations, so they compare only between sites with like neighbours, and to about 0.03 electron. In our tests an imbalance of under 0.2 electron followed the gradient poorly.", "Where the asymmetry is near 1, Vzz's sign and axis say little.", "The remaining notes are on the crystal's structure and ground state.", "Its volume ends 6% smaller than in the measured structure from which it began. The calculation leaves out thermal and zero-point expansion."]}, "run_times": {"this_property": ["r²SCAN+rVV10 single point with electric field gradients (26 atoms, 144 k-points): 13 s on 16 vCPUs (AMD EPYC).", "r²SCAN+rVV10 single point (26 atoms, 144 k-points): 16 s on 16 vCPUs (AMD EPYC).", "Together these used 7.7 vCPU-minutes."]}}